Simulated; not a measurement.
{"formula": "SrCoAl2", "space_group": "Cmcm", "property": "relaxed structure and formation energy", "method": {"name": "r²SCAN", "program": "dft", "known_error": "On magnetic metals in our tests, it missed measured formation enthalpies by 0.08 eV per atom and volumes by 2% on average. Its competing phases and elements may have used any of our builds. Put on one zero, their energies agreed within 0.13 meV per atom in nine of ten, but about one magnetic run in fifty ended in another state."}, "notes": ["A learned potential took the relaxation's first steps, and DFT finished it. No distortion of lower symmetry was looked for, except any that an order of spins or orbitals brings, so the crystal may be unstable against one.", "The hull is built from a list of measured and predicted phases of these elements, in the same method. Most of those were relaxed by a learned potential and then loosely by DFT, which in a few left the potential's cell as it was.", "In our tests the cohesive energies of 22 transition metals missed by 0.4 eV per atom on average, and a compound carries its elements' errors in proportion.", "The states at the Fermi level are averaged over about 0.1 eV.", "Our list of phases has no other structure of this formula, so none was compared.", "r²SCAN puts the magnetic metals Cr, Fe and Co too low in energy beside many of their compounds, so one that has been made can seem unstable, most of all where that element is among its competing phases. In our tests, the formation energies of CoSb, Co₂P, Zr₂Co, HfCo₂, FeGe, FeSi and Cr₃Si lay about 0.1 to 0.2 eV per atom above measured ones, but those of Pt's alloys with Cr or Fe (CrPt₃, FePt, FePt₃ and Fe₃Pt) lay about as far below."], "caution": "Some of these results are doubtful; see the notes after them.", "structure": {"cell": {"a": 4.109, "b": 11.392, "c": 7.146}, "sites": [["Sr", "4c", 0, 0.044, 0.25], ["Co", "4c", 0, 0.7772, 0.25], ["Al", "8f", 0, 0.3114, 0.0651]], "relaxed_in": "r²SCAN", "before_relaxation": {"source": "a calculated one from the Alexandria database", "space_group": "Cmcm", "cell": {"a": 4.123, "b": 11.41, "c": 7.138}, "sites": [["Sr", "4c", 0, 0.0457, 0.25], ["Co", "4c", 0, 0.7797, 0.25], ["Al", "8f", 0, 0.3138, 0.0633]]}}, "values": {"formation_energy_eV_per_atom": -0.236, "energy_above_hull_meV_per_atom": 162, "cohesive_energy_eV_per_atom": 3.66, "band_gap_eV": 0.0, "states_at_fermi_level_per_eV_per_atom": 0.49, "unenhanced_sommerfeld_coefficient_mJ_per_K2_per_mol_of_atoms": 1.16, "density_g_per_cm3": 3.98, "volume_Å3_per_atom": 20.91, "magnetic_order": "antiferromagnetic", "kind_of_order_is_decided_in_this_method": true, "net_moment_μB_per_formula_unit": 0.0, "dimensions_of_bonding": 3, "is_polar": false, "nearest_neighbours_Å": {"Co–Al": 2.47, "Sr–Co": 3.04}, "neighbours": {"Sr": "3 Co (1 at 3.04 and 2 at 3.36 Å), 10 Al (2 at 3.32, 4 at 3.47 and 4 at 3.60 Å) and 2 Sr at 3.71 Å", "Co": "6 Al at 2.47 Å and 3 Sr (1 at 3.04 and 2 at 3.36 Å)", "Al": "3 Co at 2.47 Å, 3 Al (1 at 2.64 and 2 at 2.65 Å) and 5 Sr (1 at 3.32, 2 at 3.47 and 2 at 3.60 Å)"}, "lowest_mixture_of_other_formulas": [{"formula": "CoAl", "space_group": "Pm-3m", "share_of_atoms": 0.5, "formation_energy_eV_per_atom": -0.537, "structure_is_from": "the Materials Project"}, {"formula": "Sr8Al7", "space_group": "P2_13", "share_of_atoms": 0.312, "formation_energy_eV_per_atom": -0.244, "structure_is_from": "the Materials Project"}, {"formula": "Sr4Al5", "space_group": "P6_3/mmc", "share_of_atoms": 0.188, "formation_energy_eV_per_atom": -0.282, "structure_is_by_analogy": true}], "energy_above_that_mixture_meV_per_atom": 162}, "notes_on_the_results": {"notes": ["The formation energy is relative to fcc Sr (ferromagnetic in r²SCAN, unlike the real metal; the moments lower that metal by about 8 meV per Sr atom), ferromagnetic fcc Co (lower in r²SCAN than its usual form) and fcc Al.", "Only some starts reach its moments, and DFT often gives such a metal moments that the real one lacks, so this one's may not be real."]}, "run_times": {"relaxation_and_ground_state": ["The learned potential PET-OMat, first guess at the structure, which DFT may not use (8 atoms): 8 s on 4 vCPUs (Intel Xeon).", "r²SCAN single point, 13 runs (8 atoms): from 12 s (225 k-points, light settings) to 35 s (225 k-points, spin-polarised, light settings) on 4 vCPUs (Intel Xeon), summing to 4.1 min.", "r²SCAN single point, 10 runs (spin-polarised): from 5 s (16 atoms, 120 k-points, light settings) to 37 s (8 atoms, 540 k-points) on 16 vCPUs, summing to 3.1 min.", "r²SCAN relaxation, 7 runs (8 atoms): from 10 s to 36 s (both of those: 240 k-points, spin-polarised, 4 steps) on 16 vCPUs, summing to 2.2 min.", "r²SCAN single point with band energies (8 atoms, 540 k-points, bands at 244 k-points, spin-polarised): 49 s on 16 vCPUs (Intel Xeon).", "Together these used 1.9 vCPU-hours."]}}